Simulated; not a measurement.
{"formula": "CuAsF6", "space_group": "C2/m", "property": "orbital make-up of the electronic states", "method": {"name": "r²SCAN, with Löwdin's projections of the states", "program": "our DFT code", "known_error": "In our tests on 61 crystals, our DFT code and VASP agreed within 0.05 eV on a centre and 1 point on a share nine times in ten, but another choice of orbitals often changes a share by 10 to 60% of itself, and typically moves a centre by 0.1 eV, or by 0.3 for an early metal's d and 0.7 for a metal's p."}, "notes": ["Our DFT code projects the states on free atoms' orbitals, made orthogonal by Löwdin's method, and our own script averages over energy, so counts and shares are approximate.", "A shell's centre is the mean energy of the middle 80% of its filled states, over all its element's atoms, and its marks are the means around their 10% and 90% points. Its count includes its share of the bonds, so a formally empty shell has one too.", "What a shell has below the lowest energy that is counted, as in the 2s bands of N, O and F, is left out, so its count can be short.", "Energies are from the valence-band top, and states are counted down to −12 eV, or −17 for As 4s. A shell may have gaps between its marks, so its centre is a mean and needn't be a level. Weight in a distant band can pull a mark far out, and the centre too.", "The shares of the highest filled and the lowest empty state are means over any states that are degenerate with them. Those within 0.3 eV can differ, since a flatter band nearby can outweigh that state.", "The rest of the states lies in shells that aren't named, such as most elements' outer s, or in no orbital, as between the atoms. Most metals' empty p shells aren't projected on, so their neighbours' counts and shares take in part of that weight.", "The remaining notes are on the crystal's structure and ground state.", "r²SCAN puts Cu's and Ag's filled d levels too high, so such a compound's gap is typically 1 to 2 eV too narrow, and can close."], "structure": {"cell": {"a": 9.121, "b": 5.528, "c": 5.29, "beta": 124.75}, "sites": [["Cu", "2a", 0, 0, 0], ["As", "2d", 0, 0.5, 0.5], ["F", "4i", 0.2744, 0, 0.3806], ["F", "8j", 0.051, 0.2734, 0.7756]], "relaxed_in": "r²SCAN", "starting_structure": "a calculated one, made by putting other elements into a structure from the Materials Project or the Crystallography Open Database and relaxing it with the learned potential PET-OMat"}, "values": {"filled_shells": {"Cu 3d": {"electrons_per_atom": 9.7, "centre_eV": -0.52, "lower_mark_eV": -1.2, "upper_mark_eV": -0.1}, "As 4s": {"electrons_per_atom": 0.8, "centre_eV": -12.5, "lower_mark_eV": -13.6, "upper_mark_eV": -2.0}, "As 4p": {"electrons_per_atom": 0.9, "centre_eV": -9.59, "lower_mark_eV": -9.9, "upper_mark_eV": -8.1}, "F 2p": {"electrons_per_atom": 5.4, "centre_eV": -6.58, "lower_mark_eV": -9.2, "upper_mark_eV": -5.3}}, "shares_within_0.3_eV_of_the_valence_band_top_percent": {"Cu 3d": 91, "F 2p": 6, "As 4s": 1, "the rest": 2}, "shares_within_0.3_eV_of_the_conduction_band_bottom_percent": {"As 4s": 30, "F 2p": 24, "Cu 3d": 12, "the rest": 33}, "shares_of_the_highest_filled_state_percent": {"Cu 3d": 92, "F 2p": 7, "the rest": 1}, "shares_of_the_lowest_empty_state_percent": {"Cu 3d": 34, "As 4s": 21, "F 2p": 18, "the rest": 27}}, "ground_state": {"method": "r²SCAN", "program": "our DFT code", "energy_above_hull_meV_per_atom": 98, "magnetic_order": "none"}, "run_times": {"this_property": ["Our DFT code, r²SCAN single point with density of states (8 atoms, 8×8×8 k-mesh, 13×13×13 k-mesh for the density of states): 20 s on 16 vCPUs (AMD EPYC)."]}}